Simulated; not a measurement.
{"formula": "Mg3HfNi8", "space_group": "R3m", "property": "optical response and colour of a metal", "method": {"name": "r²SCAN", "program": "dft", "known_error": "In our tests on 21 metals, its reflectance near 633 nm missed the measured one by 4 percentage points in the median, but by 19 to 28 in copper, TiN and AuAl₂, and in an earlier test by 38 in VN."}, "notes": ["The spectrum is that of independent particles, without local fields or spin–orbit coupling. The free electrons' damping isn't calculated, but taken as 0.1 eV. The transitions between bands are smeared by 0.1 eV, and their lifetimes, which would smooth peaks and dips, are left out.", "A reflectance is a flat surface's at normal incidence, and the colour is that of its mirror reflection in daylight. They and ε are means over polarisations. The film is free-standing and has that mean ε, and the sunlight is AM1.5G. The sphere is far smaller than the wavelength, and a value for a range is a mean over photon energy.", "The lowest plasmon is taken as the first energy at which ε₁ rises through zero with an ε₂ under 2, or under 5 if that zero is sharp. The strongest peak of energy loss can lie far higher. Over 8 eV ε₁ often grazes zero, so the plasmon can be many eV wide, and another zero could have counted. Its energy hasn't been tested against measurement."], "values": {"unscreened_plasma_energy_of_free_electrons_eV": 3.87, "least_unscreened_plasma_energy_over_polarisations_eV": 3.8, "polarisation_of_plasmon_and_onset": "none, as they are those of the mean ε", "lowest_plasmon_eV": 10.23, "interband_onset_eV": null, "reflectance_percent": {"450 nm": 50, "550 nm": 59, "633 nm": 64, "650 nm": 64}, "permittivity_at_633_nm": {"ε1": -9.0, "ε2": 17}, "interband_ε2": {"0.5 eV": 113, "0.75 eV": 54, "1 eV": 41, "1.25 eV": 36, "1.5 eV": 28, "2 eV": 17, "3 eV": 11, "5 eV": 7.5}, "plasmonic_quality_−ε1/ε2_at_633_nm": 0.53, "colour_CIELAB": {"L*": 82, "a*": 0, "b*": 8, "C*": 8}, "sunlight_absorbed_by_an_opaque_piece_percent": 35, "daylight_through_a_10_nm_film_percent": 28, "width_of_hyperbolic_range_eV": 0.0, "absorption_of_a_small_sphere_in_water_um2_per_um3": {"400 to 700 nm": 20, "700 to 1350 nm": 4.3}, "mean_interband_ε2_from_800_to_2500_nm": 48}, "structure": {"cell": {"a": 4.783, "c": 23.446}, "sites": [["Mg", "3a", 0, 0, 0], ["Mg", "3a", 0, 0, 0.1228], ["Mg", "3a", 0, 0, 0.493], ["Hf", "3a", 0, 0, 0.6196], ["Ni", "3a", 0, 0, 0.309], ["Ni", "3a", 0, 0, 0.8087], ["Ni", "9b", 0.1652, 0.8348, 0.8927], ["Ni", "9b", 0.167, 0.833, 0.3913]], "relaxed_in": "r²SCAN", "starting_structure": "a calculated one from the Alexandria database"}, "ground_state": {"method": "r²SCAN", "program": "dft", "energy_above_hull_meV_per_atom": 4, "magnetic_order": "none"}, "notes_on_the_results": {"notes": ["The free electrons' plasma energy is 3.87 eV (3.9 across c and 3.8 along c). The mean ε₁ first rises through zero at 4.07 eV, but with an ε₂ of 9.5 that is too damped to count as a plasmon. The lowest zero that is sharp, or has little loss, is the plasmon at 10.23 eV.", "Up to 8 eV, the mean ε₂ of the transitions between bands has a local peak of 12 at 4.3 eV. It is already over 1 at 0.3 eV, the lowest energy that is looked at, so no onset is given. A clear window, in which it stays under 1 just above the plasmon, is looked for only where the plasmon lies under 5 eV.", "The absorption of a small sphere of it in water has no strong, clear peak between 0.5 and 5 eV, but rises to 72 μm² per μm³ by 5 eV. The sphere's plasmon needs ε₁ near −3.5 and a small ε₂.", "From 4.02 eV to 4.22 eV, ε₁ is negative for one polarisation and positive for another. But to count as hyperbolic it has to be larger in size than ε₂ in both, and no such range is 0.05 eV wide. Within that stretch it comes nearest at 4.10 eV, where ε is 0.43 + 10i across c and −0.43 + 9.3i along c."]}, "run_times": {"this_property": ["r²SCAN single point with independent-particle optics (12 atoms, 500 k-points, 197 bands, k·p interpolation between the k-points): 2.8 min on 4 vCPUs (AMD EPYC)."]}}